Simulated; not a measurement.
{"formula": "Cs4BrClF2", "space_group": "P2/m", "property": "effective masses", "method": {"name": "r²SCAN+rVV10 without spin–orbit coupling or phonons, as the bare bands' conductivity masses, averaged over each edge's carriers at 300 K", "program": "The DFT code and BoltzTraP2 26.3.1", "known_error": "We have no test on bands as narrow as its holes', whose masses depend strongly on the functional, and whose real carriers often hop as small polarons, while in our tests the electrons' masses of 12 semiconductors were 8% off HSE06's."}, "notes": ["A carrier's mass is the harmonic mean over directions.", "The distance to the next band is the least at one k-point, among the states within 0.1 eV of the edge.", "Values are capped at 50 mₑ. A heavier mass is only rough, and the interpolation's noise can make it far too light.", "The remaining notes are on the crystal's structure and ground state.", "The gap of a halide in r²SCAN+rVV10 is typically 25 to 35% too narrow, by our tests."], "structure": {"cell": {"a": 7.821, "b": 4.511, "c": 8.12, "beta": 108.71}, "sites": [["Cs", "2m", 0.2405, 0, 0.7055], ["Cs", "2n", 0.2715, 0.5, 0.299], ["Br", "1a", 0, 0, 0], ["Cl", "1e", 0.5, 0.5, 0], ["F", "1f", 0, 0.5, 0.5], ["F", "1g", 0.5, 0, 0.5]], "relaxed_in": "r²SCAN+rVV10", "starting_structure": "a calculated one from the Alexandria database"}, "values": {"electron_mass_mₑ": 0.42, "electron_masses_by_direction_mₑ": {"at 2° from the normal to the ab plane": 0.44, "across that direction": 0.41}, "electron_density_of_states_mass_mₑ": 0.41, "effective_density_of_conduction_states_at_300_K_per_cm3": 6.6e+18, "conduction_bottom_at": "Γ", "distance_to_the_next_conduction_band_eV": 0.13, "hole_mass_mₑ": 4.5, "hole_masses_by_direction_mₑ": {"along b": 1.6, "at 6° from [101]": 27, "at 3° from [10−1]": "over 50"}, "hole_density_of_states_mass_mₑ": 7.4, "effective_density_of_valence_states_at_300_K_per_cm3": 5.1e+20, "valence_top_at": "Γ", "distance_to_the_next_valence_band_eV": 0.04}, "ground_state": {"method": "r²SCAN+rVV10", "program": "dft", "energy_above_hull_meV_per_atom": 54, "magnetic_order": "none"}, "notes_on_the_results": {"notes": ["Holes, whose edge lies at Γ: 1.60 mₑ along b, 26.8 at 6° from [101] and 180 at 3° from [10−1], with a harmonic mean of 4.48. Their density-of-states mass, with all bands and valleys, is 7.42 mₑ. At the edge's own wavevector, the next band lies 0.11 eV lower. Among the states within 0.1 eV of the edge, that vertical distance falls to about 0.04 eV."]}, "run_times": {"this_property": ["r²SCAN+rVV10 single point with band energies, 5 runs (8 atoms, 32 k-points): from 6 s (bands at 63 k-points) to 15 s (bands at 320 k-points) on 16 vCPUs, summing to 47 s.", "r²SCAN+rVV10 single point with band energies, 2 runs (8 atoms, 32 k-points): 5 s (bands at 1 k-point) and 11 s (bands at 42 k-points) on 4 vCPUs (Intel Xeon).", "BoltzTraP2, band interpolation and Boltzmann transport (8 atoms, 7 bands, 625 irreducible k-points): 27 s on 4 vCPUs (AMD EPYC).", "Together these used 15 vCPU-minutes."]}}